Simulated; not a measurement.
{"formula": "C8H8BrNO2", "space_group": "P2_1/c", "property": "relaxed structure and formation energy", "method": {"name": "r²SCAN+rVV10", "program": "dft", "known_error": "On molecular and organic crystals with hydrogen in our tests, none with a Hubbard U, it put 14 formation energies 0.1 eV per atom below their measured enthalpies, and made volumes 5% too small, on average. Its competing phases and elements may have used any of our builds. Put on one zero, their energies agreed within 0.13 meV per atom in nine of ten, but about one magnetic run in fifty ended in another state."}, "notes": ["The hull is built from a list of measured and predicted phases of these elements, in the same method. Most of those were relaxed by a learned potential and then loosely by DFT, which in a few left the potential's cell as it was.", "The formation energy leaves out zero-point energy, which matters with so much hydrogen.", "The cohesive energy is relative to free atoms, and not to free molecules.", "An organic compound can lie far above the hull and still keep, since its bonds change only over high barriers.", "The groups are judged by their atoms' distances, and leave out bonds to metals.", "A label such as C1 counts that element's sites, in the structure's order.", "The formation energy is relative to graphite, H₂ molecules, O₂ molecules, N₂ molecules and solid Br₂.", "Our list of phases has no other structure of this formula, so none was compared.", "In a crystal of molecules, the gap in r²SCAN+rVV10 was typically 35 to 45% narrower than by G₀W₀ in our tests."], "structure": {"cell": {"a": 18.258, "b": 3.91, "c": 12.216, "beta": 109.52}, "sites": [["C", "4e", 0.0657, 0.224, 0.4182], ["C", "4e", 0.1342, 0.0451, 0.2971], ["C", "4e", 0.2037, 0.6346, 0.7868], ["C", "4e", 0.2024, 0.7351, 0.6771], ["C", "4e", 0.267, 0.598, 0.167], ["C", "4e", 0.3273, 0.6578, 0.3759], ["C", "4e", 0.3293, 0.5476, 0.2677], ["C", "4e", 0.3946, 0.6108, 0.4848], ["H", "4e", 0.0139, 0.0831, 0.3679], ["H", "4e", 0.0609, 0.0138, 0.8869], ["H", "4e", 0.0741, 0.2159, 0.5106], ["H", "4e", 0.152, 0.6856, 0.6015], ["H", "4e", 0.2678, 0.517, 0.0825], ["H", "4e", 0.3809, 0.7155, 0.5581], ["H", "4e", 0.4091, 0.1597, 1.0012], ["H", "4e", 0.4465, 0.7368, 0.4785], ["O", "4e", 0.0829, 0.1592, 0.2137], ["O", "4e", 0.134, 0.0642, 0.406], ["N", "4e", 0.2642, 0.6873, 0.8836], ["Br", "4e", 0.4206, 0.3317, 0.2601]], "relaxed_in": "r²SCAN+rVV10", "before_relaxation": {"source": "a measured one from the Crystallography Open Database", "space_group": "P2_1/c", "cell": {"a": 18.518, "b": 4.104, "c": 12.442, "beta": 109.52}, "sites": [["C", "4e", 0.0676, 0.1896, 0.4127], ["C", "4e", 0.1372, 0.0335, 0.2958], ["C", "4e", 0.2038, 0.6425, 0.7814], ["C", "4e", 0.2053, 0.7298, 0.6755], ["C", "4e", 0.268, 0.6211, 0.1651], ["C", "4e", 0.326, 0.6523, 0.3698], ["C", "4e", 0.329, 0.5556, 0.2646], ["C", "4e", 0.3893, 0.5851, 0.4811], ["H", "4e", 0.023, 0.0679, 0.3698], ["H", "4e", 0.0627, 0.0896, 0.8857], ["H", "4e", 0.0724, 0.1875, 0.492], ["H", "4e", 0.1632, 0.6866, 0.6109], ["H", "4e", 0.2702, 0.5642, 0.0939], ["H", "4e", 0.3707, 0.6213, 0.5434], ["H", "4e", 0.4059, 0.137, 0.9822], ["H", "4e", 0.4317, 0.7283, 0.4882], ["O", "4e", 0.0882, 0.1451, 0.2125], ["O", "4e", 0.1349, 0.0435, 0.3986], ["N", "4e", 0.2635, 0.7009, 0.8797], ["Br", "4e", 0.4181, 0.3493, 0.2573]]}}, "values": {"formation_energy_eV_per_atom": -0.216, "energy_above_hull_meV_per_atom": 284, "cohesive_energy_eV_per_atom": 4.83, "band_gap_eV": 3.62, "gap_is_direct": false, "least_direct_gap_eV": 3.64, "density_g_per_cm3": 1.86, "volume_Å3_per_atom": 10.28, "magnetic_order": "none", "covalent_groups_of_non_metals_per_formula_unit": {"C8H8BrNO2": 1}, "dimensions_of_bonding": 0, "is_polar": false, "nearest_neighbours_Å": {"C–H": 1.08, "C–O": 1.22, "C–N": 1.33, "C–C": 1.38, "C–Br": 1.9}, "neighbours": {"C1": "3 H at 1.09 Å and 1 O at 1.45 Å", "C2": "2 O at 1.22 and 1.33 Å (124° apart) and 1 C at 1.49 Å", "C3 and C6": "1 N at 1.33 to 1.34 Å and 2 C at 1.39 to 1.49 Å", "C4 and C5": "1 H at 1.08 to 1.09 Å and 2 C at 1.38 to 1.39 Å (C–C–C 117 to 119°)", "C7": "2 C at 1.38 and 1.40 Å (121° apart) and 1 Br at 1.90 Å", "C8": "3 H at 1.09 Å and 1 C at 1.49 Å", "H1, H2, H3, H4, H5, H6, H7 and H8": "1 C at 1.08 to 1.09 Å", "O1": "1 C at 1.22 Å", "O2": "2 C at 1.33 and 1.45 Å (115° apart)", "N": "2 C at 1.33 and 1.34 Å (119° apart)", "Br": "1 C at 1.90 Å"}, "lowest_mixture_of_other_formulas": [{"formula": "C", "share_of_atoms": 0.4}, {"formula": "H2O", "space_group": "R-3", "share_of_atoms": 0.3, "formation_energy_eV_per_atom": -1.067, "structure_is_from": "the Materials Project"}, {"formula": "NH4Br", "space_group": "P-43m", "share_of_atoms": 0.3, "formation_energy_eV_per_atom": -0.6, "structure_is_from": "the Materials Project"}], "energy_above_that_mixture_meV_per_atom": 284}, "measured": ["Measured at an unlisted temperature: a = 18.518 Å, b = 4.104 Å, c = 12.442 Å and β = 109.52° (Wu et al., Acta Crystallographica E, 2009; COD 2220583). The relaxed volume is 7.8% smaller. In the measured cell, the relaxed fractional coordinates put every atom but H within 0.17 Å of its measured place, and every H within 0.45 Å. A measured place of H is often rough, above all where it was found with X-rays, which hardly see H and put it too near the atom that it is bonded to."], "notes_on_the_results": {"notes": ["DFT reaches this structure both by itself and after a learned potential has taken the relaxation's first steps. No distortion of lower symmetry was looked for, except any that an order of spins or orbitals brings, so the crystal may be unstable against one.", "Its volume ends 8% smaller than in the measured structure from which it began. The calculation leaves out thermal and zero-point expansion.", "The strongest bonds, judged by their lengths, form separate C₈H₈O₂NBr groups, and the shortest contact between those is H–H at 2.36 Å. Between atoms other than H it is C–O at 3.15 Å.", "No moments survive from a start with parallel spins.", "The band gap is indirect, from the zone-boundary point k = (0.5, 0, 0) to the zone-boundary point k = (0, 0.5, 0). The least direct gap lies at the zone-boundary point k = (0.5, 0, 0). Here k is in the reciprocal axes of the conventional cell."]}, "run_times": {"relaxation_and_ground_state": ["The learned potential PET-MAD, first guess at the structure, which DFT may not use (80 atoms): 62 s on 4 vCPUs (AMD EPYC).", "r²SCAN+rVV10 single point, 2 runs (80 atoms, 12 k-points, spin-polarised): 21 to 28 s each on 16 vCPUs (Intel Xeon).", "r²SCAN+rVV10 relaxation, 5 runs (80 atoms): from 13 s (18 k-points, 2 steps) to 60 s (12 k-points, 17 steps) on 16 vCPUs (Intel Xeon), summing to 2.8 min.", "r²SCAN+rVV10 single point with band energies, 2 runs (80 atoms, 18 k-points): 12 s (bands at 24 k-points) and 35 s (bands at 38 k-points) on 16 vCPUs.", "Together these used 74 vCPU-minutes."]}}